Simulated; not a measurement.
{"series": "Defects on In's site in In2O3, at a charge of +3, as scatterers of heat", "what_changes": "the guest", "about": "These values are gathered from the members' own records, and the series may have further members that aren't given here. A pair of members is compared in the methods that have both. The methods disagree on it if two put it in opposite orders, each by more than any stated margin, and it's otherwise too close to tell if one is within that margin. Signs are counted likewise. A percentage is null where the mean size is within the margin. Agreement between methods doesn't show that they're right.", "quantities": [{"quantity": "the thermal resistivity that 1e20 defects per cm³ add at 300 K, in m K/kW", "methods_and_checks": ["Each value is from VASP's force constants in that method, our T-matrix for one defect, and phono3py's Boltzmann equation, with our own sum over the three lowest branches. HSE06 and PBEsol take part of their force constants from r²SCAN, so the three aren't independent. Scattering by free carriers is left out, and for dopants that give them the measured added resistivity is typically four times r²SCAN's. For other impurities r²SCAN's is typically off by a factor of 1.6, either way. Both missed our pass mark of 1.5. Defects nearly always lower the conductivity, so the tally of signs says little here."], "members": [{"member": "Be", "note": "It's at 24d (0.2838, 0, 0.25). In r²SCAN the guest has moved 0.9 Å off the site of the In that it replaces, so it isn't a plain substitution.", "r²SCAN": 22.8, "PBEsol": 23.8}, {"member": "B", "note": "It's at 24d (0.2838, 0, 0.25). In r²SCAN the guest has moved 0.8 Å off the site of the In that it replaces, so it isn't a plain substitution.", "r²SCAN": 30.2, "HSE06": 29.1, "PBEsol": 32.7}, {"member": "Zn", "note": "It's rough in r²SCAN and HSE06, for a reason that its own record gives. It's at 24d (0.2838, 0, 0.25).", "r²SCAN": 65.5, "HSE06": 41.8}, {"member": "Mo", "note": "It's at 24d (0.2838, 0, 0.25).", "r²SCAN": 17.8, "HSE06": 20.6, "PBEsol": 20.2}, {"member": "W", "note": "It's at 24d (0.2838, 0, 0.25).", "r²SCAN": 20.5, "HSE06": 22.9, "PBEsol": 22.7}], "agreement": {"all methods": {"on_each_member's_sign": {"agree": 5, "disagree": 0}, "on_each_pair's_order": {"agree": 9, "disagree": 0}}, "PBEsol against r²SCAN": {"on_each_member's_sign": {"agree": 4, "disagree": 0}, "on_each_pair's_order": {"agree": 6, "disagree": 0}, "mean_difference": 2.03, "mean_absolute_difference_as_percent_of_the_mean_size": 8.9, "mean_absolute_difference_in_changes_between_members_as_percent_of_their_mean_size": 11.9}, "HSE06 against r²SCAN": {"on_each_member's_sign": {"agree": 4, "disagree": 0}, "on_each_pair's_order": {"agree": 6, "disagree": 0}, "mean_difference": -4.9, "mean_absolute_difference_as_percent_of_the_mean_size": 22.4, "mean_absolute_difference_in_changes_between_members_as_percent_of_their_mean_size": 54.3}}}, {"quantity": "the fall in the conductivity, as a mean over directions, at 300 K with 1e20 defects per cm³, in per cent", "methods_and_checks": ["Each value is from VASP's force constants in that method, our T-matrix for one defect, and phono3py's Boltzmann equation, with our own sum over the three lowest branches. HSE06 and PBEsol take part of their force constants from r²SCAN, so the three aren't independent. Scattering by free carriers is left out, and for dopants that give them the measured added resistivity is typically four times r²SCAN's. For other impurities r²SCAN's is typically off by a factor of 1.6, either way. Both missed our pass mark of 1.5. Defects nearly always lower the conductivity, so the tally of signs says little here."], "members": [{"member": "Be", "note": "It's at 24d (0.2838, 0, 0.25). In r²SCAN the guest has moved 0.9 Å off the site of the In that it replaces, so it isn't a plain substitution.", "r²SCAN": 22.7, "PBEsol": 22.5}, {"member": "B", "note": "It's at 24d (0.2838, 0, 0.25). In r²SCAN the guest has moved 0.8 Å off the site of the In that it replaces, so it isn't a plain substitution.", "r²SCAN": 28.0, "HSE06": 26.3, "PBEsol": 28.5}, {"member": "Zn", "note": "It's rough in r²SCAN and HSE06, for a reason that its own record gives. It's at 24d (0.2838, 0, 0.25).", "r²SCAN": 45.8, "HSE06": 33.9}, {"member": "Mo", "note": "It's at 24d (0.2838, 0, 0.25).", "r²SCAN": 18.7, "HSE06": 20.2, "PBEsol": 19.8}, {"member": "W", "note": "It's at 24d (0.2838, 0, 0.25).", "r²SCAN": 20.9, "HSE06": 22.0, "PBEsol": 21.7}], "agreement": {"margin": 1.0, "all methods": {"on_each_member's_sign": {"agree": 5, "disagree": 0}, "on_each_pair's_order": {"agree": 8, "disagree": 0, "too_close_to_tell": 1}}, "PBEsol against r²SCAN": {"on_each_member's_sign": {"agree": 4, "disagree": 0}, "on_each_pair's_order": {"agree": 5, "disagree": 0, "too_close_to_tell": 1}, "mean_difference": 0.55, "mean_absolute_difference_as_percent_of_the_mean_size": 2.9, "mean_absolute_difference_in_changes_between_members_as_percent_of_their_mean_size": 14.1}, "HSE06 against r²SCAN": {"on_each_member's_sign": {"agree": 4, "disagree": 0}, "on_each_pair's_order": {"agree": 6, "disagree": 0}, "mean_difference": -2.75, "mean_absolute_difference_as_percent_of_the_mean_size": 14.3, "mean_absolute_difference_in_changes_between_members_as_percent_of_their_mean_size": 48.6}}}, {"quantity": "the guest's mean stiffness against being moved alone, as a change in per cent from that of the atom that it replaces", "methods_and_checks": ["Each value is from VASP's force constants in that method, our T-matrix for one defect, and phono3py's Boltzmann equation, with our own sum over the three lowest branches. HSE06 and PBEsol take part of their force constants from r²SCAN, so the three aren't independent. Scattering by free carriers is left out, and for dopants that give them the measured added resistivity is typically four times r²SCAN's. For other impurities r²SCAN's is typically off by a factor of 1.6, either way. Both missed our pass mark of 1.5."], "members": [{"member": "Be", "note": "It's at 24d (0.2838, 0, 0.25). In r²SCAN the guest has moved 0.9 Å off the site of the In that it replaces, so it isn't a plain substitution.", "r²SCAN": -13.0, "PBEsol": -8.0}, {"member": "B", "note": "It's at 24d (0.2838, 0, 0.25). In r²SCAN the guest has moved 0.8 Å off the site of the In that it replaces, so it isn't a plain substitution.", "r²SCAN": 53.0, "HSE06": 61.0, "PBEsol": 61.0}, {"member": "Zn", "note": "It's rough in r²SCAN and HSE06, for a reason that its own record gives. It's at 24d (0.2838, 0, 0.25).", "r²SCAN": -26.0, "HSE06": -22.0}, {"member": "Mo", "note": "It's at 24d (0.2838, 0, 0.25).", "r²SCAN": 132.0, "HSE06": 150.0, "PBEsol": 137.0}, {"member": "W", "note": "It's at 24d (0.2838, 0, 0.25).", "r²SCAN": 148.0, "HSE06": 161.0, "PBEsol": 152.0}], "agreement": {"margin": 2.0, "all methods": {"on_each_member's_sign": {"agree": 5, "disagree": 0}, "on_each_pair's_order": {"agree": 9, "disagree": 0}}, "PBEsol against r²SCAN": {"on_each_member's_sign": {"agree": 4, "disagree": 0}, "on_each_pair's_order": {"agree": 6, "disagree": 0}, "mean_difference": 5.5, "mean_absolute_difference_as_percent_of_the_mean_size": 6.4, "mean_absolute_difference_in_changes_between_members_as_percent_of_their_mean_size": 2.1}, "HSE06 against r²SCAN": {"on_each_member's_sign": {"agree": 4, "disagree": 0}, "on_each_pair's_order": {"agree": 6, "disagree": 0}, "mean_difference": 10.8, "mean_absolute_difference_as_percent_of_the_mean_size": 12.0, "mean_absolute_difference_in_changes_between_members_as_percent_of_their_mean_size": 7.8}}}]}